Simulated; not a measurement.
{"formula": "InTe", "space_group": "Fm-3m", "property": "relaxed structure and ground state", "method": {"name": "LDA", "program": "dft", "in_general": "The crystal is relaxed with density functional theory in a plane-wave PAW code, using LDA, the local density approximation, with spin. DFT starts from a learned potential's guess (PET-MAD or PET-OMat) where that lies near the starting structure, and from the starting structure too where the guess goes far. A few collinear magnetic orders are tried wherever a moment survives, and the relaxation keeps the starting symmetry unless such an order lowers it. All this is at 0 K, for perfectly ordered crystals, without zero-point energy, spin–orbit coupling, a Hubbard U or long-range dispersion forces.", "caveats": ["Its PAW files were made for PBE, and in tests two programs' LDA formation energies typically differed by 0.01 eV per atom, and by 0.02 in oxides."]}, "structure": {"cell": {"a": 6.098}, "sites": [["In", "4a", 0, 0, 0], ["Te", "4b", 0.5, 0.5, 0.5]], "relaxed_in": "LDA", "starting_structure": "a measured one from the Crystallography Open Database", "before_relaxation": {"space_group": "Fm-3m", "cell": {"a": 6.16}, "sites": [["In", "4a", 0, 0, 0], ["Te", "4b", 0.5, 0.5, 0.5]]}}, "values": {"volume_Å3_per_atom": 28.35, "density_g_per_cm3": 7.1, "formation_energy_eV_per_atom": -0.289, "band_gap_eV": 0.0, "magnetic_order": "none"}, "measured": ["Measured at an unlisted temperature: a = 6.160 Å (Science 147, 1569, 1965; COD 1539306). That crystal was made under high pressure. The relaxed volume is 3.0% smaller."], "notes_on_the_results": {"notes": ["Relaxed InTe: space group Fm-3m, 2 atoms in the primitive cell, 28.35 Å³ per atom, 7.10 g/cm³", "Neighbours: In has 6 Te at 3.05 Å [InTe₆ octahedron]. Te has 6 In at 3.05 Å.", "Formation energy: −0.289 eV per atom, from tetragonal In (space group I4/mmm) and trigonal Te (space group P3_121).", "Magnetism: no moments survive from a start with parallel spins.", "Band gap (LDA): none, so it is a metal. The density of states at the Fermi level, averaged over about 0.1 eV, is 0.42 per eV per atom."]}, "run_times": {"this_calculation": ["LDA single point, 3 runs (2 atoms): from 3 s (6×6×6 k-mesh, spin-polarised) to 4 s (1,024 k-points, light settings) on 4 vCPUs (AMD EPYC), summing to 11 s.", "LDA relaxation, 2 runs (2 atoms, 4 steps): 5 s (12×12×12 k-mesh) and 11 s (16×16×16 k-mesh) on 4 vCPUs (AMD EPYC).", "LDA single point with band energies (2 atoms, 9×9×9 k-mesh, bands at 132 k-points): 4 s on 4 vCPUs (AMD EPYC).", "Together these used 2.1 vCPU-minutes."]}}